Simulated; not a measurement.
{"formula": "Pd3In2Ga2", "space_group": "Immm", "property": "plasma frequency and Fermi velocity", "method": {"name": "r²SCAN", "program": "The DFT code and BoltzTraP2 26.3.1", "known_error": "In our tests on 28 metals, its plasma frequencies missed the measured ones by 13% in the median and were mostly too high, most of all in the magnets Fe and FeSn, at 1.7 and 2.6 times the measured."}, "notes": ["BoltzTraP2 interpolated the bands from 306 irreducible k-points. The sums over the Fermi surface are at 300 K, without spin–orbit coupling. The plasma frequency is Drude's, unscreened. All electrons are taken to have one mean free path λ, which isn't calculated. Correlations that make electrons heavier are left out."], "structure": {"cell": {"a": 4.206, "b": 4.609, "c": 12.741}, "sites": [["Pd", "2a", 0, 0, 0], ["Pd", "4i", 0, 0, 0.2382], ["In", "4j", 0.5, 0, 0.3818], ["Ga", "4j", 0.5, 0, 0.1208]], "relaxed_in": "r²SCAN", "starting_structure": "a calculated one from the Alexandria database"}, "values": {"plasma_frequency_eV": 6.18, "rms_fermi_velocity_1e5_m_per_s": 9.21, "resistivity_times_mean_free_path_1e-16_ohm_m2": 12.3, "lowest_plasma_frequency_eV": 4.91, "highest_plasma_frequency_eV": 7.09, "resistivity_times_mean_free_path_along_best_axis_1e-16_ohm_m2": 9.6, "resistivity_times_mean_free_path_along_worst_axis_1e-16_ohm_m2": 19.3}, "ground_state": {"method": "r²SCAN", "program": "dft", "energy_above_hull_meV_per_atom": 82, "magnetic_order": "none"}, "notes_on_the_results": {"notes": ["The plasma frequency is 7.09 eV along a, 6.36 along b and 4.91 along c, with a root mean square of 6.18. On their own k-mesh, these sums have 0.30 states per eV and atom at the Fermi level.", "The resistivity times λ is 9.60 × 10⁻¹⁶ Ω m² along a, 11.3 along b and 19.3 along c, with a harmonic mean of 12.3."]}, "run_times": {"this_property": ["r²SCAN single point with band energies (7 atoms, 392 k-points, bands at 110 k-points): 25 s on 4 vCPUs (Intel Xeon).", "r²SCAN single point with band energies, 2 runs (7 atoms, 392 k-points): 8 s (bands at 320 k-points) and 12 s (bands at 306 k-points) on 16 vCPUs (AMD EPYC).", "BoltzTraP2, band interpolation and Boltzmann transport, 2 runs (7 atoms, 5 bands): 20 s (110 irreducible k-points) and 20 s (306 irreducible k-points) on 4 vCPUs (AMD EPYC).", "Together these used 9.7 vCPU-minutes."]}}